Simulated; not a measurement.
{"formula": "Cu4Si", "space_group": "I4/m", "property": "relaxed structure and formation energy", "method": {"name": "r²SCAN", "program": "dft", "known_error": "On alloys and other crystals with few anions or none in our tests, it missed measured formation enthalpies by 0.05 eV per atom and volumes by 1.5% on average."}, "notes": ["A learned potential took the relaxation's first steps, and DFT finished it. No distortion of lower symmetry was looked for, except any that an order of spins or orbitals brings, so the crystal may be unstable against one.", "The hull is built from a list of measured and predicted phases of these elements, in the same method. Most of those were relaxed by a learned potential and then loosely by DFT, which in a few left the potential's cell as it was.", "In our tests the cohesive energies of 22 transition metals missed by 0.4 eV per atom on average, and a compound carries its elements' errors in proportion.", "The states at the Fermi level are averaged over about 0.1 eV.", "The formation energy is relative to fcc Cu and diamond Si."], "values": {"formation_energy_eV_per_atom": -0.049, "energy_above_hull_meV_per_atom": 32, "cohesive_energy_eV_per_atom": 4.1, "band_gap_eV": 0.0, "states_at_fermi_level_per_eV_per_atom": 0.25, "unenhanced_sommerfeld_coefficient_mJ_per_K2_per_mol_of_atoms": 0.58, "density_g_per_cm3": 8.11, "volume_Å3_per_atom": 11.56, "magnetic_order": "none", "dimensions_of_bonding": 3, "is_polar": false, "nearest_neighbours_Å": {"Cu–Si": 2.48}, "neighbours": {"Cu": "3 Si (1 at 2.48 and 2 at 2.56 Å) and 9 Cu at 2.50 to 2.56 Å [cuboctahedron]", "Si": "12 Cu (4 at 2.48 and 8 at 2.56 Å) [cuboctahedron]"}, "shortest_distances_of_other_pairs_Å": {"Si–Si": 3.65}, "lowest_mixture_of_other_formulas": [{"formula": "Cu15Si4", "space_group": "I-43d", "share_of_atoms": 0.95, "formation_energy_eV_per_atom": -0.078, "structure_is_from": "the Materials Project"}, {"formula": "Cu", "share_of_atoms": 0.05}], "energy_above_that_mixture_meV_per_atom": 25}, "measured": ["Measured on Cu4Si (phase not stated): density 7.53 g/cm³."], "structure": {"cell": {"a": 5.627, "c": 3.651}, "sites": [["Cu", "8h", 0.1989, 0.3924, 0], ["Si", "2a", 0, 0, 0]], "relaxed_in": "r²SCAN", "before_relaxation": {"source": "a calculated one from the Alexandria database", "space_group": "I4/m", "cell": {"a": 5.716, "c": 3.666}, "sites": [["Cu", "8h", 0.1991, 0.3933, 0], ["Si", "2a", 0, 0, 0]]}}, "notes_on_the_results": {"notes": ["The crystal lies 32 meV per atom above another structure of this formula, one from our own calculations in space group P2_13. That structure has a formation energy of −0.081 eV per atom and 11.7 Å³ per atom, and is listed with 20 atoms in its primitive cell. On its own mesh of k-points, that structure's gap is zero in r²SCAN.", "The relaxed crystal is itself among the listed phases, one from Alexandria.", "No lower state came from starting with parallel spins."]}, "run_times": {"relaxation_and_ground_state": ["The learned potential PET-MAD, first guess at the structure, which DFT may not use (5 atoms): 12 s on 4 vCPUs (AMD EPYC).", "r²SCAN single point, 5 runs (5 atoms): from 5 s (640 k-points, light settings) to 27 s (640 k-points, spin-polarised, light settings) on 4 vCPUs (AMD EPYC), summing to 64 s.", "r²SCAN relaxation (5 atoms, 640 k-points, 7 steps): 41 s on 4 vCPUs (AMD EPYC).", "r²SCAN relaxation (5 atoms, 2,048 k-points, 4 steps): 15 s on 16 vCPUs (AMD EPYC).", "r²SCAN single point with band energies (5 atoms, 768 k-points, bands at 537 k-points): 21 s on 4 vCPUs (AMD EPYC).", "Together these used 13 vCPU-minutes."]}}